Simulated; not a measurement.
{"property": "how strain changes a hop's barrier", "host": "In0.5Ga0.5As ordered in (001) planes", "formula": "InGaAs2", "defect": "an interstitial Si", "symbol": "Si_i", "method": "Plane-wave PAW DFT, in a supercell of 256 sites with one k-point away from Γ, Gaussian smearing of 0.01 eV and no symmetry, at 0 K and without vibrations, dispersion or spin–orbit coupling. The starts are the lowest form and the highest saddle of the lowest path for long-range travel that a search with elastic bands had found in r²SCAN, without strain and with an older build. r²SCAN relaxed the atoms to 0.005 eV/Å without strain, and to 0.01 at each strain of the series. The saddle, to twice those forces, came from a minimum-mode search that tested its curvature and order once but not its ends, and was mostly followed by relaxations across that mode and our own Newton steps along it. HSE06 and PBEsol each moved the atoms again, without strain. Each method has its own lattice and elastic constants, and its cutoff's middle is 450 eV in r²SCAN, 390 eV in HSE06 and 390 eV in PBEsol. Each relaxed cell was searched for lower electronic states. A strained one starts from the unstrained structure and magnetic order, so another form may come lower under strain. Dipoles come from the stress less the perfect supercell's, averaged over the defect's own symmetry. Charged formation energies have Kumagai and Oba's correction, with r²SCAN's static permittivity and its slope in the strain. Their dipoles take the band edge's own slope, in place of the program's estimated offset. A barrier is a plain difference of energies.", "known_error": "This kind missed its check against measurements. The main methods missed five measured migration volumes, all small, by 93% of their mean size on average. Only one was in a host with a gap, germanium, where r²SCAN has the right sign but over twice the size. No saddle's anisotropy was checked. A migration volume can depend on the supercell's size, mostly in oxides and Ge. In r²SCAN a larger supercell changed 13 of 77 migration volumes by over 10% and 0.5 Å³, with a median of 19% among those. Ten of them were among the 32 in oxides, and two among the five in Ge.", "definitions": "Strain and stress are positive in tension. The conventional cell's a lies along x and its b in the plane of x and y, and tensors are listed as xx, yy, zz, yz, xz and xy. The elastic dipole is minus the formation energy's slope in the strain, with the atoms' chemical potentials fixed. The relaxation volume is that energy's slope in the pressure, where 1 Å³ is 6.24 meV/GPa. It's the crystal's change of volume at a fixed number of sites. An atom's listed neighbours are only its nearest, and may leave out bonds that are over about a tenth longer. This ordered cell's [1 0 0] is zinc blende's [1 1 0]. A charged defect's values depend on where its electrons go, and have the Fermi level tied to the valence band's top unless they name the conduction band. Where a strain splits either edge, dipoles and slopes take its mean. The barrier is the saddle's energy over the lowest form's, which needn't lie beside it, and leaves out the defect's formation. The migration dipole is the saddle's less the mean over the lowest form's orientations, and a positive migration volume means that pressure raises the barrier. Under biaxial strain the crystal is a film on the named plane with a free face, and under uniaxial stress a bar along the named direction with free sides, both by linear elasticity. Slopes are for the printed orientation under each equivalent plane or direction. The series takes at each sign the one that lowers the energy most, as if the defect could turn, and does so for the form and the saddle separately, so it gives the easiest copy of this hop, which needn't be enough for long-range travel. The barrier's slopes hold only while a strain splits the lowest form's orientations by less than kT.", "notes": ["Another saddle on the path lay within 0.15 eV of this one, and could become the highest under strain.", "This charge needn't be the stable one at a given Fermi level.", "The series changes the barrier by more than the margin at which the search met another form. No such rival was strained, so at the larger strains this needn't be the barrier to travel.", "Without strain, one such path runs only within one plane, or any equivalent one, and the search found none as low that spreads further."], "host_crystal": {"space_group": "P-4m2", "a_b_c_Å": {"r²SCAN": [4.153, 4.153, 5.922], "HSE06": [4.16, 4.16, 5.926], "PBEsol": [4.144, 4.144, 5.903]}, "volume_per_atom_Å3": {"r²SCAN": 25.54, "HSE06": 25.64, "PBEsol": 25.35}, "bulk_modulus_GPa": {"r²SCAN": 64, "HSE06": 64, "PBEsol": 61}, "elastic_constants_in_r²SCAN_GPa": {"C11": 118, "C12": 25, "C13": 48, "C33": 99, "C44": 46, "C66": 24}, "band_gap_eV": {"r²SCAN": 0.3, "HSE06": 0.61}, "gap_under_pressure_meV_per_GPa": {"r²SCAN": 96.0, "HSE06": 103.9}}, "lowest_form": {"charge": 2, "net_spin_μB": 0, "structure_in_r²SCAN": {"point_group_within_0.04_Å": "-42m", "in_words": "One Si lies between the sites, with 4 As at 2.48 Å.", "nearest_atoms_Å": ["Si 0.00 0.00 0.00", "As 0.00 2.07 -1.36", "As 2.07 0.00 1.36", "As -2.07 0.00 1.36", "As 0.00 -2.07 -1.36"]}, "Bader_charges_and_volumes_in_r²SCAN": "Si +0.62 e and 15.8 Å³; the perfect host's As -0.80 e and 30.9 Å³; the perfect host's Ga +0.78 e and 17.3 Å³; the perfect host's In +0.83 e and 22.9 Å³", "elastic_dipole_eV": {"r²SCAN": [12.5, 12.5, 8.1, 0.0, 0.0, 0.0], "HSE06": [12.2, 12.2, 7.7, 0.0, 0.0, 0.0]}, "relaxation_volume_Å3": {"r²SCAN": 27.9, "HSE06": 26.9}, "relaxation_volume_with_the_Fermi_level_at_the_conduction_band_Å3": {"r²SCAN": 58.6, "HSE06": 60.1}}, "saddle": {"charge": 2, "net_spin_μB": 0, "structure_in_r²SCAN": {"point_group_within_0.04_Å": "1", "in_words": "One Si has 1 Ga at 2.24 Å and 2 As at 2.30 to 2.33 Å, and lies 0.90 Å from a site of Ga, which in the perfect crystal has 4 neighbours at a mean 2.48 Å. One Ga lies between the sites, with 1 Si at 2.24 Å, 1 As at 2.29 Å and 1 As at 2.52 Å. The host's other largest moves are As by 0.98 Å, As by 0.40 Å, Ga by 0.39 Å and In by 0.35 Å.", "nearest_atoms_Å": ["Ga -0.95 -0.53 -0.27", "Si 0.95 0.53 0.27", "As -2.72 -0.11 -1.65", "As 2.67 0.12 -1.20", "As 0.43 2.30 1.68", "As 0.14 -2.00 1.45", "In -2.01 -2.29 -3.00", "Ga -4.33 -0.02 0.23"]}, "Bader_charges_and_volumes_in_r²SCAN": "Si +0.74 e and 19.2 Å³; Ga +0.48 e and 20.7 Å³", "elastic_dipole_eV": {"r²SCAN": [22.2, 10.8, 6.7, 2.1, 3.8, 3.4], "HSE06": [21.8, 10.4, 6.5, 2.2, 3.9, 3.4]}, "relaxation_volume_Å3": {"r²SCAN": 33.5, "HSE06": 32.7}, "relaxation_volume_with_the_Fermi_level_at_the_conduction_band_Å3": {"r²SCAN": 64.3, "HSE06": 66.0}}, "hop": {"largest_moves_between_its_ends": "Ga by (-0.5, 0.8, -1.0) Å, As by (-0.7, 0.2, -0.6) Å and Si by (-0.2, -0.8, 0.3) Å", "barrier_eV": {"r²SCAN": 0.77, "HSE06": 0.87, "PBEsol": 1.05}, "migration_dipole_eV": {"r²SCAN": [9.6, -1.8, -1.3, 2.1, 3.8, 3.4], "HSE06": [9.7, -1.8, -1.2, 2.2, 3.9, 3.4], "PBEsol": [8.1, -1.2, -1.6, 1.9, 3.1, 3.1]}, "migration_volume_Å3": {"r²SCAN": 5.7, "HSE06": 5.8, "PBEsol": 4.8}, "slopes_of_the_barrier": {"meV_per_%_of_biaxial_strain": {"(0 0 1)": {"r²SCAN": -91, "HSE06": -91, "PBEsol": -85}}, "meV_per_%_of_strain_under_uniaxial_stress": {"[1 0 0]": {"r²SCAN": -103, "HSE06": -103, "PBEsol": -89}, "[0 1 0]": {"r²SCAN": 13, "HSE06": 14, "PBEsol": 12}}}, "classical_rates_with_an_assumed_prefactor_of_1e13_per_s": {"at_400_°C": {"log10_of_hops_per_s": {"r²SCAN": 7.3, "HSE06": 6.5, "PBEsol": 5.2}, "factor_at_1_GPa_of_pressure": {"r²SCAN": 0.54, "HSE06": 0.54, "PBEsol": 0.6}, "range_of_the_methods_in_decades": 2.1}}}, "agreement_of_the_methods": "Each of the defect's volumes and slopes has 2 to 3 methods. Of the 8 that aren't close to zero, they agree on every sign, and their range is a median 5% of the largest size.", "series_in_r²SCAN": {"hydrostatic_pressure": {"volume_change_%": [-1.5, 0.0, 1.5], "pressure_GPa": [1.0, 0.0, -0.92], "lowest_form": {"mean_distance_from_Si_to_its_4_nearest_As_Å": [2.469, 2.476, 2.482]}, "saddle": {"mean_distance_from_Si_to_its_1_nearest_Ga_Å": [2.236, 2.239, 2.242]}, "barrier_eV": [0.799, 0.765, 0.731]}, "biaxial_strain_on_(0 0 1)": {"strain_%": [-2.0, -1.0, 0.0, 1.0, 2.0], "stress_GPa": [-2.09, -1.0, 0.0, 0.94, 1.8], "volume_change_per_unit_strain": 1.04, "lowest_form": {"mean_distance_from_Si_to_its_4_nearest_As_Å": [2.466, 2.471, 2.476, 2.481, 2.485]}, "saddle": {"mean_distance_from_Si_to_its_1_nearest_Ga_Å": [2.24, 2.24, 2.239, 2.24, 2.24]}, "barrier_eV": [0.955, 0.858, 0.765, 0.676, 0.59]}, "uniaxial_stress_along_[1 0 0]_unless_another_is_named": {"strain_%": [-1.0, 0.0, 1.0], "stress_GPa": [-0.98, 0.0, 0.93], "volume_change_per_unit_strain": 0.51, "lowest_form": {"mean_distance_from_Si_to_its_4_nearest_As_Å": [2.473, 2.476, 2.478]}, "saddle": {"direction": ["[0 1 0]", null, "[1 0 0]"], "mean_distance_from_Si_to_its_1_nearest_Ga_Å": [2.241, 2.239, 2.241]}, "barrier_eV": [0.753, 0.765, 0.663]}}, "run_times": ["r²SCAN relaxation and search for lower states of the perfect supercell, in the DFT code (256 atoms): 312 s on 32 vCPUs (AMD EPYC).", "r²SCAN relaxation and search for lower states, in the DFT code (257 atoms): 585 s on 32 vCPUs (AMD EPYC).", "r²SCAN relaxations and searches for lower states under strain of the perfect supercell, in the DFT code, 4 runs (256 atoms): 576 to 941 s each on 32 vCPUs (AMD EPYC).", "r²SCAN relaxations and searches for lower states under strain, in the DFT code (257 atoms): 3,586 s on 32 vCPUs (AMD EPYC).", "r²SCAN saddle search and search for lower states, in the DFT code (257 atoms): 2,458 s on 32 vCPUs (AMD EPYC).", "r²SCAN saddle searches and searches for lower states under strain, in the DFT code (257 atoms): 4,801 s on 32 vCPUs (AMD EPYC).", "HSE06 relaxation and search for lower states of the perfect supercell, in the DFT code (256 atoms): 104 s on one H200.", "HSE06 relaxation and search for lower states, in the DFT code (257 atoms): 99 s on one H200.", "HSE06 saddle search and search for lower states, in the DFT code (257 atoms): 109 s on one H200.", "PBEsol relaxation and search for lower states of the perfect supercell, in the DFT code (256 atoms): 207 s on 32 vCPUs (AMD EPYC).", "PBEsol relaxation and search for lower states, in the DFT code (257 atoms): 376 s on 32 vCPUs (Intel Xeon).", "PBEsol saddle search and search for lower states, in the DFT code (257 atoms): 501 s on 32 vCPUs (Intel Xeon)."]}